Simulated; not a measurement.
{"formula": "La2Pt4GeSb3", "space_group": "P-4m2", "property": "optical response and colour of a metal", "method": {"name": "r²SCAN", "program": "dft", "known_error": "In our tests on 21 metals, its reflectance near 633 nm missed the measured one by 4 percentage points in the median, but by 19 to 28 in copper, TiN and AuAl₂, and in an earlier test by 38 in VN."}, "notes": ["The spectrum is that of independent particles, without local fields or spin–orbit coupling. The free electrons' damping isn't calculated, but taken as 0.1 eV. The transitions between bands are smeared by 0.1 eV, and their lifetimes, which would smooth peaks and dips, are left out.", "A reflectance is a flat surface's at normal incidence, and the colour is that of its mirror reflection in daylight. They and ε are means over polarisations. The film is free-standing and has that mean ε, and the sunlight is AM1.5G. The sphere is far smaller than the wavelength, and a value for a range is a mean over photon energy.", "r²SCAN misplaces the f levels of La, so the transitions from or to them are unreliable.", "The lowest plasmon is taken as the first energy at which ε₁ rises through zero with an ε₂ under 2, or under 5 if that zero is sharp. The strongest peak of energy loss can lie far higher. Over 8 eV ε₁ often grazes zero, so the plasmon can be many eV wide, and another zero could have counted. Its energy hasn't been tested against measurement."], "structure": {"cell": {"a": 4.614, "c": 10.378}, "sites": [["La", "2g", 0, 0.5, 0.2484], ["Pt", "1a", 0, 0, 0], ["Pt", "1b", 0.5, 0.5, 0], ["Pt", "2g", 0, 0.5, 0.6169], ["Ge", "1c", 0.5, 0.5, 0.5], ["Sb", "1d", 0, 0, 0.5], ["Sb", "2g", 0, 0.5, 0.8685]], "relaxed_in": "r²SCAN", "starting_structure": "a calculated one from the Alexandria database"}, "values": {"unscreened_plasma_energy_of_free_electrons_eV": 3.97, "least_unscreened_plasma_energy_over_polarisations_eV": 2.95, "polarisation_of_plasmon_and_onset": "across c", "lowest_plasmon_eV": 14.54, "interband_onset_eV": null, "reflectance_percent": {"450 nm": 46, "550 nm": 49, "633 nm": 46, "650 nm": 46}, "permittivity_at_633_nm": {"ε1": 3.8, "ε2": 16}, "interband_ε2": {"0.5 eV": 44, "0.75 eV": 27, "1 eV": 23, "1.25 eV": 18, "1.5 eV": 16, "2 eV": 16, "3 eV": 12, "5 eV": 7.8}, "colour_CIELAB": {"L*": 75, "a*": -4, "b*": 2, "C*": 5}, "sunlight_absorbed_by_an_opaque_piece_percent": 47, "daylight_through_a_10_nm_film_percent": 26, "width_of_hyperbolic_range_eV": 0.0, "absorption_of_a_small_sphere_in_water_um2_per_um3": {"400 to 700 nm": 16, "700 to 1350 nm": 7.3}, "mean_interband_ε2_from_800_to_2500_nm": 24}, "ground_state": {"method": "r²SCAN", "program": "dft", "energy_above_hull_meV_per_atom": 30, "magnetic_order": "none"}, "notes_on_the_results": {"notes": ["The free electrons' plasma energy is 3.97 eV (4.4 across c and 2.9 along c). The plasmon is given for light polarised across c, where the crystal conducts best. That polarisation's ε₁ first rises through zero at 1.37 eV, but with an ε₂ of 16 that is too damped to count as a plasmon. The lowest zero that is sharp, or has little loss, is the plasmon at 14.54 eV.", "For light polarised across c, the ε₂ of the transitions between bands is already over 1 at 0.3 eV, the lowest energy that is looked at, so no onset is given. A clear window, in which it stays under 1 just above the plasmon, is looked for only where the plasmon lies under 5 eV.", "The absorption of a small sphere of it in water has no strong, clear peak between 0.5 and 5 eV, but rises to 53 μm² per μm³ by 5 eV. The sphere's plasmon needs ε₁ near −3.5 and a small ε₂.", "From 3.19 eV to 3.55 eV, ε₁ is negative for one polarisation and positive for another, and that is the widest of several such stretches. But to count as hyperbolic it has to be larger in size than ε₂ in both, and no such range is 0.05 eV wide. Within that stretch it comes nearest at 3.32 eV, where ε is −0.40 + 11i across c and 2.5 + 11i along c."]}, "run_times": {"this_property": ["r²SCAN single point with independent-particle optics (10 atoms, 294 k-points, 147-point k-mesh for the optics, 185 bands, k·p interpolation between the k-points): 93 s on 4 vCPUs (AMD EPYC)."]}}